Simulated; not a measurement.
{"material": "amorphous Zr₁O₁.₇₁N₀.₁₉ on Si", "family": "amorphous insulators on silicon, germanium and other cubic channels", "design": {"channel": "Si", "host": "Zr", "guest": null, "share": 0.5, "nitrogen": 0.1}, "what": "one periodic stack of amorphous Zr₁O₁.₇₁N₀.₁₉ and Si(001), with two interfaces", "formula": "Zr38N8O80Si88", "method": "A stack is periodic, with two abrupt interfaces on Si(001), and has no native oxide, interlayer, hydrogen or fixed charge. The insulator has just enough extra anions to take the electrons of the faces' cut bonds. The insulator was melted and quenched between the faces by the learned potential PET-MAD, with every mass set to 25 u, under restraints that keep the channel whole, its back bonds free of anions, the anions apart and the film unpolarised. Then r²SCAN relaxed it for up to about eight steps at one k-point, with the channel's inner planes held, and lined up the two sides by the potentials at their atoms. The insulator's edges are medians over 6 cells of the glass alone, which PET-MAD quenched and r²SCAN relaxed. They are from PBE0 with 1/ε∞ of exact exchange, in one snapshot of PET-MAD's zero-point and 300 K vibrations. The channel's edges are HSE06's at r²SCAN's lattice, with the valence edge raised as spin–orbit coupling raises r²SCAN's. The code is our DFT code, but for the channel's lattice and spin–orbit shift and the glass's ε∞, which are VASP's.", "check_against_measurements": {"summary": "This method failed its check, against internal photoemission from one group on 12 channels and photoemission from seven groups on silicon. Between channels, a change in the insulator's conduction edge over the channel's valence edge was 0.68 eV off (root mean square), where 0.5 was allowed and predicting no change gives 0.70. A change of insulator was 0.69 eV off for electrons, against 0.64, and 0.87 for holes, against 0.92. Without silica, both were about twice as far off as predicting no change. Against internal photoemission, the conduction edges of insulators other than silica lay 0.5 eV too low on silicon, on average, and 0.5 eV too high on germanium. Barriers for holes were 0.7 eV too high on average, and Al₂O₃'s and HfO₂'s on silicon 0.9 to 2.3 eV too high. Nine of the alloy channels weren't compared, SiGe among them. The channel's gap, which the barrier for electrons subtracts, is unchecked, as are the density, the permittivity and the bonds.", "properties": {}}, "caveats": ["The potential feels no long-range field, and it sets where the ions near the interface end up, and so the interface's dipole. Melting eight pairs again in r²SCAN moved their mean barriers by up to 0.7 eV, and the standard errors leave that out.", "A stack has a gap if r²SCAN gives it over 0.3 eV at its one k-point. The others are averaged in, and the mean is unsound if they are the majority.", "By our own rule, a cell is partly crystallised if its cations' strongest Bragg peak is over half a perfect crystal's. Glassy ones have 0.15 to 0.4 of it, and some lie between.", "The hybrid's gaps of these glasses can miss those of real films by about 2 eV either way. Silica's is 9.9 eV against a measured 8.9 (Afanas'ev and Stesmans, 2000)."], "why_null": "On silicon, melts by this potential put the conduction edges of Al₂O₃, AlN and ZrO₂ 0.9 to 1.7 eV below those from internal photoemission, so such melts' barriers are left null where the cations are mostly Al or mostly Zr.", "against_photoemission": "This very pair wasn't compared. In the check's ZrO₂ on Si, the insulator's conduction edge over the channel's valence edge is 0.57 eV below the median of 3 series of measurements (whose values span 1.0 eV), and the barrier for holes is 0.30 eV above the median of 3 series of measurements (whose values span 0.6 eV). Nitrogen moves the valence edge, and this design may miss by another amount.", "this_stack": {"electron_barrier_ev": null, "hole_barrier_ev": null, "r2scan_gap_at_one_k_point_ev": 1.112}, "mean_of_all_stacks": {"electron_barrier_ev": null, "hole_barrier_ev": null, "percent_with_a_gap": 90.0}, "partly_crystallised": false, "strongest_bragg_peak_of_the_cations": 0.202, "mean_atom_of_the_channel_faces": {"bonds_to_insulator_anions": 2.0, "bonds_to_insulator_cations": 0.062, "bonds_along_the_face": 0.0, "share_with_under_four_bonds": 0.0}, "largest_force_left_ev_angstrom": 0.094, "quench_ps": 13.8, "structure_from_learned_potential": {"lattice_angstrom": [[10.88, 0.0, 0.0], [0.0, 10.88, 0.0], [0.0, 0.0, 29.562]], "sites_fractional": [["Si", 0.0467, 0.0553, 0.4627], ["Si", 0.2515, 0.2411, 0.4521], ["Si", 0.9902, 0.4883, 0.4616], ["Si", 0.2757, 0.7781, 0.4672], ["Si", 0.484, 0.9869, 0.4617], ["Si", 0.7829, 0.2849, 0.454], ["Si", 0.5386, 0.5225, 0.4628], ["Si", 0.7244, 0.7584, 0.4675], ["Si", 0.1309, 0.3845, 0.4126], ["Si", 0.3832, 0.1211, 0.4109], ["Si", 0.1356, 0.8893, 0.4187], ["Si", 0.3805, 0.6293, 0.4205], ["Si", 0.6363, 0.3886, 0.411], ["Si", 0.889, 0.1327, 0.4141], ["Si", 0.6211, 0.8787, 0.4141], ["Si", 0.8772, 0.6424, 0.4214], ["Si", 0.0064, 0.257, 0.3667], ["Si", 0.2541, 0.0003, 0.3668], ["Si", 0.005, 0.7592, 0.3723], ["Si", 0.2576, 0.5087, 0.3694], ["Si", 0.5065, 0.2558, 0.3683], ["Si", 0.7548, 0.0036, 0.3702], ["Si", 0.4995, 0.7499, 0.369], ["Si", 0.7613, 0.5158, 0.3682], ["Si", 0.125, 0.125, 0.322], ["Si", 0.375, 0.375, 0.322], ["Si", 0.125, 0.625, 0.322], ["Si", 0.375, 0.875, 0.322], ["Si", 0.625, 0.125, 0.322], ["Si", 0.875, 0.375, 0.322], ["Si", 0.625, 0.625, 0.322], ["Si", 0.875, 0.875, 0.322], ["Si", 0.0, 0.0, 0.276], ["Si", 0.25, 0.25, 0.276], ["Si", 0.0, 0.5, 0.276], ["Si", 0.25, 0.75, 0.276], ["Si", 0.5, 0.0, 0.276], ["Si", 0.75, 0.25, 0.276], ["Si", 0.5, 0.5, 0.276], ["Si", 0.75, 0.75, 0.276], ["Si", 0.125, 0.375, 0.23], ["Si", 0.375, 0.125, 0.23], ["Si", 0.125, 0.875, 0.23], ["Si", 0.375, 0.625, 0.23], ["Si", 0.625, 0.375, 0.23], ["Si", 0.875, 0.125, 0.23], ["Si", 0.625, 0.875, 0.23], ["Si", 0.875, 0.625, 0.23], ["Si", 0.0, 0.25, 0.184], ["Si", 0.25, 0.0, 0.184], ["Si", 0.0, 0.75, 0.184], ["Si", 0.25, 0.5, 0.184], ["Si", 0.5, 0.25, 0.184], ["Si", 0.75, 0.0, 0.184], ["Si", 0.5, 0.75, 0.184], ["Si", 0.75, 0.5, 0.184], ["Si", 0.125, 0.125, 0.138], ["Si", 0.375, 0.375, 0.138], ["Si", 0.125, 0.625, 0.138], ["Si", 0.375, 0.875, 0.138], ["Si", 0.625, 0.125, 0.138], ["Si", 0.875, 0.375, 0.138], ["Si", 0.625, 0.625, 0.138], ["Si", 0.875, 0.875, 0.138], ["Si", 0.9984, 0.9965, 0.0907], ["Si", 0.2522, 0.2474, 0.0896], ["Si", 0.9976, 0.4965, 0.0903], ["Si", 0.2515, 0.7487, 0.0911], ["Si", 0.4979, 0.9991, 0.0898], ["Si", 0.7555, 0.2477, 0.0913], ["Si", 0.502, 0.4926, 0.0923], ["Si", 0.7533, 0.7496, 0.0897], ["Si", 0.1146, 0.363, 0.0437], ["Si", 0.379, 0.126, 0.0401], ["Si", 0.1221, 0.8693, 0.0436], ["Si", 0.374, 0.6139, 0.0471], ["Si", 0.6286, 0.3689, 0.0456], ["Si", 0.8717, 0.1176, 0.0433], ["Si", 0.6238, 0.8723, 0.0438], ["Si", 0.8727, 0.6169, 0.0413], ["Si", 0.0134, 0.2152, 0.9936], ["Si", 0.2287, 0.0114, 0.9982], ["Si", 0.021, 0.7194, 0.9965], ["Si", 0.2273, 0.5059, 0.0024], ["Si", 0.5345, 0.2321, 0.9944], ["Si", 0.7255, 0.0165, 0.9959], ["Si", 0.5207, 0.7155, 0.0027], ["Si", 0.7248, 0.5081, 0.9956], ["Zr", 0.3729, 0.5998, 0.8412], ["Zr", 0.7798, 0.1626, 0.6349], ["O", 0.5772, 0.7511, 0.6891], ["O", 0.8739, 0.3396, 0.6365], ["O", 0.4691, 0.7605, 0.8499], ["O", 0.7356, 0.6145, 0.6043], ["N", 0.664, 0.2798, 0.7756], ["O", 0.5431, 0.0298, 0.6624], ["O", 0.2584, 0.9427, 0.9492], ["O", 0.4246, 0.9843, 0.5758], ["Zr", 0.1913, 0.0735, 0.8986], ["Zr", 0.3876, 0.8487, 0.9059], ["O", 0.7587, 0.8824, 0.6029], ["Zr", 0.8559, 0.6138, 0.8441], ["O", 0.3215, 0.705, 0.717], ["O", 0.9667, 0.7408, 0.569], ["Zr", 0.6326, 0.8607, 0.834], ["O", 0.1289, 0.6128, 0.9801], ["O", 0.6605, 0.3931, 0.5802], ["O", 0.1916, 0.3482, 0.7687], ["O", 0.3482, 0.849, 0.6482], ["Zr", 0.2423, 0.2084, 0.7174], ["O", 0.9243, 0.3583, 0.7245], ["N", 0.442, 0.4792, 0.7861], ["O", 0.5137, 0.7579, 0.571], ["O", 0.4083, 0.2233, 0.7569], ["O", 0.9918, 0.8772, 0.6508], ["Zr", 0.0134, 0.4533, 0.6787], ["O", 0.266, 0.7037, 0.8914], ["O", 0.651, 0.2862, 0.667], ["O", 0.0521, 0.5294, 0.5091], ["Zr", 0.8375, 0.3758, 0.7817], ["O", 0.4824, 0.5325, 0.6138], ["O", 0.3961, 0.4953, 0.6892], ["O", 0.6468, 0.4949, 0.7105], ["O", 0.9578, 0.4954, 0.8903], ["O", 0.9869, 0.498, 0.8031], ["Zr", 0.2734, 0.8948, 0.7192], ["O", 0.9507, 0.2542, 0.9455], ["N", 0.0927, 0.8508, 0.7419], ["O", 0.7055, 0.2442, 0.4979], ["Zr", 0.0829, 0.0357, 0.6274], ["O", 0.2327, 0.6358, 0.7958], ["O", 0.4427, 0.2416, 0.8507], ["O", 0.8853, 0.3838, 0.4722], ["O", 0.307, 0.989, 0.8552], ["Zr", 0.8975, 0.9031, 0.5533], ["O", 0.1551, 0.9154, 0.5813], ["O", 0.0195, 0.5788, 0.6244], ["Zr", 0.229, 0.2597, 0.5448], ["O", 0.7643, 0.444, 0.9483], ["O", 0.2115, 0.4812, 0.8658], ["O", 0.7642, 0.7537, 0.8724], ["Zr", 0.3118, 0.8323, 0.5759], ["O", 0.0331, 0.9874, 0.8906], ["O", 0.267, 0.4416, 0.9554], ["O", 0.6936, 0.9599, 0.7722], ["O", 0.2326, 0.7304, 0.5182], ["Zr", 0.5368, 0.3342, 0.7208], ["Zr", 0.2838, 0.5181, 0.7443], ["Zr", 0.7167, 0.6649, 0.7322], ["O", 0.8092, 0.9464, 0.9577], ["O", 0.3825, 0.8825, 0.482], ["Zr", 0.6293, 0.932, 0.7088], ["O", 0.4438, 0.9433, 0.7495], ["O", 0.3447, 0.2941, 0.4925], ["N", 0.9155, 0.275, 0.8323], ["Zr", 0.1164, 0.6055, 0.5669], ["O", 0.4623, 0.4739, 0.8797], ["O", 0.2026, 0.4212, 0.5765], ["Zr", 0.0604, 0.6925, 0.7743], ["O", 0.8678, 0.6746, 0.7769], ["O", 0.18, 0.3672, 0.6737], ["O", 0.7349, 0.4723, 0.8358], ["O", 0.6341, 0.7249, 0.7865], ["N", 0.1441, 0.1644, 0.486], ["O", 0.6249, 0.6174, 0.9856], ["Zr", 0.5466, 0.1255, 0.902], ["Zr", 0.3446, 0.3375, 0.9067], ["O", 0.2355, 0.0607, 0.7613], ["Zr", 0.3378, 0.3972, 0.6316], ["Zr", 0.397, 0.0764, 0.7987], ["Zr", 0.5782, 0.2641, 0.5434], ["O", 0.4998, 0.3089, 0.948], ["O", 0.7814, 0.9824, 0.8585], ["Zr", 0.1087, 0.6163, 0.9024], ["O", 0.5211, 0.4587, 0.5133], ["N", 0.3935, 0.2569, 0.6729], ["Zr", 0.7292, 0.4511, 0.6455], ["O", 0.5488, 0.9387, 0.9023], ["O", 0.5511, 0.0459, 0.5056], ["O", 0.1812, 0.2478, 0.8764], ["O", 0.4083, 0.2656, 0.5811], ["O", 0.7997, 0.8162, 0.7011], ["N", 0.6268, 0.1192, 0.9712], ["O", 0.3606, 0.1479, 0.9232], ["Zr", 0.0949, 0.3616, 0.828], ["O", 0.6891, 0.2382, 0.8753], ["O", 0.632, 0.6369, 0.4845], ["O", 0.0406, 0.1064, 0.6899], ["Zr", 0.6102, 0.9258, 0.5613], ["Zr", 0.8823, 0.7299, 0.6366], ["Zr", 0.5929, 0.5853, 0.5628], ["Zr", 0.5601, 0.3753, 0.8282], ["Zr", 0.8417, 0.3363, 0.9], ["O", 0.7793, 0.051, 0.6868], ["Zr", 0.8894, 0.8866, 0.9029], ["O", 0.652, 0.1255, 0.5843], ["O", 0.2711, 0.6579, 0.604], ["O", 0.5643, 0.0495, 0.8302], ["Zr", 0.4212, 0.6818, 0.6602], ["O", 0.9878, 0.748, 0.9427], ["O", 0.447, 0.7605, 0.9589], ["Zr", 0.9439, 0.97, 0.7207], ["O", 0.2085, 0.156, 0.5988], ["O", 0.0218, 0.7132, 0.8518], ["N", 0.7407, 0.8467, 0.5149], ["O", 0.9775, 0.9844, 0.5029], ["Zr", 0.3999, 0.0994, 0.6308], ["O", 0.0995, 0.5712, 0.7229], ["O", 0.26, 0.0467, 0.6741], ["O", 0.9044, 0.0747, 0.7729], ["Zr", 0.7595, 0.114, 0.8105], ["O", 0.1273, 0.1177, 0.9769], ["O", 0.9228, 0.0786, 0.5958], ["O", 0.8496, 0.5807, 0.6814]]}, "structure_after_r2scan": {"lattice_angstrom": [[10.88, 0.0, 0.0], [0.0, 10.88, 0.0], [0.0, 0.0, 29.562]], "sites_fractional": [["Si", 0.0435, 0.0482, 0.4627], ["Si", 0.2483, 0.2359, 0.453], ["Si", 0.9871, 0.4846, 0.4614], ["Si", 0.2747, 0.7755, 0.4669], ["Si", 0.4812, 0.9852, 0.462], ["Si", 0.7797, 0.2831, 0.4552], ["Si", 0.537, 0.5191, 0.4622], ["Si", 0.7206, 0.7536, 0.4673], ["Si", 0.1299, 0.3817, 0.4136], ["Si", 0.3813, 0.12, 0.4111], ["Si", 0.135, 0.8864, 0.4188], ["Si", 0.3792, 0.6266, 0.4208], ["Si", 0.6353, 0.3857, 0.4111], ["Si", 0.8862, 0.1304, 0.4156], ["Si", 0.6199, 0.8771, 0.4147], ["Si", 0.8762, 0.64, 0.4217], ["Si", 0.0043, 0.2545, 0.3674], ["Si", 0.253, 0.9985, 0.3667], ["Si", 0.004, 0.7574, 0.372], ["Si", 0.2555, 0.5062, 0.3694], ["Si", 0.5051, 0.2543, 0.3682], ["Si", 0.7536, 0.0029, 0.3702], ["Si", 0.4985, 0.7492, 0.369], ["Si", 0.76, 0.514, 0.3682], ["Si", 0.125, 0.125, 0.322], ["Si", 0.375, 0.375, 0.322], ["Si", 0.125, 0.625, 0.322], ["Si", 0.375, 0.875, 0.322], ["Si", 0.625, 0.125, 0.322], ["Si", 0.875, 0.375, 0.322], ["Si", 0.625, 0.625, 0.322], ["Si", 0.875, 0.875, 0.322], ["Si", 0.0, 0.0, 0.276], ["Si", 0.25, 0.25, 0.276], ["Si", 0.0, 0.5, 0.276], ["Si", 0.25, 0.75, 0.276], ["Si", 0.5, 0.0, 0.276], ["Si", 0.75, 0.25, 0.276], ["Si", 0.5, 0.5, 0.276], ["Si", 0.75, 0.75, 0.276], ["Si", 0.125, 0.375, 0.23], ["Si", 0.375, 0.125, 0.23], ["Si", 0.125, 0.875, 0.23], ["Si", 0.375, 0.625, 0.23], ["Si", 0.625, 0.375, 0.23], ["Si", 0.875, 0.125, 0.23], ["Si", 0.625, 0.875, 0.23], ["Si", 0.875, 0.625, 0.23], ["Si", 0.0, 0.25, 0.184], ["Si", 0.25, 0.0, 0.184], ["Si", 0.0, 0.75, 0.184], ["Si", 0.25, 0.5, 0.184], ["Si", 0.5, 0.25, 0.184], ["Si", 0.75, 0.0, 0.184], ["Si", 0.5, 0.75, 0.184], ["Si", 0.75, 0.5, 0.184], ["Si", 0.125, 0.125, 0.138], ["Si", 0.375, 0.375, 0.138], ["Si", 0.125, 0.625, 0.138], ["Si", 0.375, 0.875, 0.138], ["Si", 0.625, 0.125, 0.138], ["Si", 0.875, 0.375, 0.138], ["Si", 0.625, 0.625, 0.138], ["Si", 0.875, 0.875, 0.138], ["Si", 0.9962, 0.9981, 0.0911], ["Si", 0.2503, 0.2483, 0.09], ["Si", 0.9961, 0.4978, 0.0907], ["Si", 0.2495, 0.7496, 0.0915], ["Si", 0.4966, 0.0, 0.0902], ["Si", 0.7537, 0.249, 0.0918], ["Si", 0.4991, 0.4946, 0.0929], ["Si", 0.7509, 0.7508, 0.0902], ["Si", 0.1117, 0.3633, 0.0442], ["Si", 0.375, 0.1259, 0.0408], ["Si", 0.1176, 0.8692, 0.0444], ["Si", 0.3699, 0.6143, 0.0475], ["Si", 0.6234, 0.369, 0.047], ["Si", 0.8673, 0.1176, 0.0436], ["Si", 0.6204, 0.8726, 0.0441], ["Si", 0.8687, 0.6176, 0.0422], ["Si", 0.0087, 0.2157, 0.9949], ["Si", 0.2242, 0.0111, 0.9999], ["Si", 0.0143, 0.7219, 0.9975], ["Si", 0.2216, 0.5078, 0.0033], ["Si", 0.5281, 0.2325, 0.9962], ["Si", 0.7203, 0.0169, 0.9964], ["Si", 0.516, 0.7162, 0.0039], ["Si", 0.7181, 0.5084, 0.9983], ["Zr", 0.3631, 0.5994, 0.8426], ["Zr", 0.7724, 0.1502, 0.6362], ["O", 0.5689, 0.7414, 0.6864], ["O", 0.8662, 0.3305, 0.6389], ["O", 0.4657, 0.7574, 0.8505], ["O", 0.7293, 0.6018, 0.6026], ["N", 0.6602, 0.2905, 0.7775], ["O", 0.5276, 0.0184, 0.6697], ["O", 0.2542, 0.942, 0.9508], ["O", 0.4202, 0.9751, 0.5778], ["Zr", 0.1828, 0.0708, 0.9011], ["Zr", 0.3813, 0.8458, 0.9068], ["O", 0.7534, 0.871, 0.6033], ["Zr", 0.8466, 0.6086, 0.8509], ["O", 0.3152, 0.6992, 0.7181], ["O", 0.9596, 0.7319, 0.5695], ["Zr", 0.6226, 0.8693, 0.8335], ["O", 0.1224, 0.6157, 0.9819], ["O", 0.648, 0.3797, 0.5814], ["O", 0.1873, 0.3423, 0.7687], ["O", 0.3377, 0.8409, 0.6486], ["Zr", 0.2353, 0.2029, 0.7184], ["O", 0.9195, 0.358, 0.7288], ["N", 0.4331, 0.4829, 0.7883], ["O", 0.5081, 0.7489, 0.5712], ["O", 0.4042, 0.2174, 0.758], ["O", 0.9841, 0.8663, 0.6523], ["Zr", 0.0044, 0.4439, 0.6791], ["O", 0.2568, 0.7032, 0.8923], ["O", 0.6443, 0.2742, 0.6685], ["O", 0.0488, 0.5267, 0.509], ["Zr", 0.8302, 0.3922, 0.7838], ["O", 0.4733, 0.5225, 0.6146], ["O", 0.3829, 0.4877, 0.6901], ["O", 0.6311, 0.4883, 0.7074], ["O", 0.9448, 0.4988, 0.8969], ["O", 0.9927, 0.4967, 0.8105], ["Zr", 0.2622, 0.8864, 0.7217], ["O", 0.9458, 0.255, 0.9466], ["N", 0.0817, 0.8409, 0.744], ["O", 0.7012, 0.2406, 0.499], ["Zr", 0.075, 0.0251, 0.6288], ["O", 0.2217, 0.637, 0.7968], ["O", 0.4338, 0.244, 0.8529], ["O", 0.8818, 0.3819, 0.474], ["O", 0.2983, 0.9852, 0.8579], ["Zr", 0.8928, 0.8953, 0.5528], ["O", 0.1476, 0.9053, 0.5824], ["O", 0.0143, 0.5714, 0.6255], ["Zr", 0.2213, 0.249, 0.5459], ["O", 0.7529, 0.4394, 0.9514], ["O", 0.2021, 0.4768, 0.8664], ["O", 0.7536, 0.7574, 0.87], ["Zr", 0.3055, 0.8253, 0.5757], ["O", 0.0239, 0.9884, 0.8914], ["O", 0.2551, 0.448, 0.9546], ["O", 0.6832, 0.9785, 0.7734], ["O", 0.2297, 0.7266, 0.5176], ["Zr", 0.5309, 0.3266, 0.7203], ["Zr", 0.2769, 0.5182, 0.7456], ["Zr", 0.7046, 0.6548, 0.7303], ["O", 0.8029, 0.9476, 0.9576], ["O", 0.3803, 0.8803, 0.4826], ["Zr", 0.619, 0.9184, 0.7144], ["O", 0.4288, 0.9332, 0.7553], ["O", 0.3414, 0.2834, 0.4948], ["N", 0.904, 0.2769, 0.832], ["Zr", 0.1107, 0.5973, 0.5674], ["O", 0.4525, 0.4748, 0.8811], ["O", 0.1945, 0.4126, 0.5774], ["Zr", 0.0478, 0.6801, 0.7767], ["O", 0.8406, 0.6248, 0.779], ["O", 0.1686, 0.3564, 0.6737], ["O", 0.7245, 0.4679, 0.8452], ["O", 0.624, 0.7554, 0.7773], ["N", 0.141, 0.1569, 0.4861], ["O", 0.6212, 0.6191, 0.9865], ["Zr", 0.5373, 0.1251, 0.9038], ["Zr", 0.3359, 0.3378, 0.908], ["O", 0.2244, 0.0584, 0.7634], ["Zr", 0.3291, 0.3886, 0.6318], ["Zr", 0.3846, 0.0725, 0.8007], ["Zr", 0.568, 0.2502, 0.5428], ["O", 0.4891, 0.31, 0.9504], ["O", 0.7723, 0.9869, 0.8594], ["Zr", 0.1031, 0.6101, 0.9048], ["O", 0.5163, 0.4526, 0.5123], ["N", 0.385, 0.2488, 0.6736], ["Zr", 0.7195, 0.4412, 0.6445], ["O", 0.5406, 0.938, 0.9035], ["O", 0.5439, 0.0445, 0.5072], ["O", 0.1737, 0.2435, 0.8772], ["O", 0.3999, 0.2555, 0.5823], ["O", 0.7938, 0.807, 0.7052], ["N", 0.6201, 0.1202, 0.9724], ["O", 0.3522, 0.1487, 0.925], ["Zr", 0.0907, 0.3495, 0.8274], ["O", 0.6805, 0.2367, 0.8775], ["O", 0.629, 0.6325, 0.4848], ["O", 0.0281, 0.0984, 0.6905], ["Zr", 0.6052, 0.9167, 0.562], ["Zr", 0.8753, 0.7211, 0.6357], ["Zr", 0.5833, 0.5747, 0.5627], ["Zr", 0.5515, 0.3751, 0.8302], ["Zr", 0.8292, 0.3369, 0.9027], ["O", 0.7696, 0.0386, 0.6875], ["Zr", 0.8809, 0.8868, 0.9027], ["O", 0.6419, 0.1138, 0.5869], ["O", 0.2651, 0.6509, 0.6035], ["O", 0.5527, 0.0529, 0.8326], ["Zr", 0.4115, 0.6741, 0.6599], ["O", 0.9798, 0.75, 0.9438], ["O", 0.441, 0.76, 0.96], ["Zr", 0.9339, 0.9639, 0.7225], ["O", 0.2004, 0.1453, 0.6], ["O", 0.0089, 0.7112, 0.8538], ["N", 0.7356, 0.8419, 0.5151], ["O", 0.9777, 0.9723, 0.5029], ["Zr", 0.3935, 0.087, 0.6334], ["O", 0.0899, 0.5624, 0.725], ["O", 0.2504, 0.038, 0.6765], ["O", 0.9034, 0.0633, 0.7764], ["Zr", 0.7608, 0.1219, 0.8122], ["O", 0.1226, 0.1172, 0.9782], ["O", 0.9156, 0.068, 0.5967], ["O", 0.8382, 0.5725, 0.6804]]}, "definitions": "The barrier for holes is the channel's valence edge less the insulator's, and that for electrons is the insulator's conduction edge less the channel's. By our own rule, the glass's valence edge passes over one filled level for every 20 anions, which in oxides usually puts it 0.2 to 0.7 eV under the highest, and with nitrogen can put it further. Its conduction edge passes over up to as many empty levels that are spread over fewer than ten atoms.", "run_times": ["r²SCAN and HSE06 on the channel's crystal in our DFT code (8 atoms): 26 s on 16 vCPUs (Intel Xeon).", "melt, quench and vibrations of the glass with PET-MAD, 6 runs (99 atoms): 1,173 to 2,043 s each on 4 vCPUs (AMD EPYC, Intel Xeon).", "r²SCAN relaxation of the glass in our DFT code, 6 runs (99 atoms): 108 to 392 s each on 16 vCPUs (AMD EPYC).", "levels of the glass in our DFT code, once with HSE06 and twice with dielectric-dependent PBE0, 6 runs (99 atoms): 217 to 528 s each on 16 vCPUs (AMD EPYC, Intel Xeon).", "melt and quench of the insulator on the channel with PET-MAD, 10 runs (214 atoms): 862 to 1,355 s each on 16 vCPUs (AMD EPYC, Intel Xeon).", "r²SCAN relaxation of the stack in our DFT code, 10 runs (214 atoms): 119 to 352 s each on 16 vCPUs (AMD EPYC, Intel Xeon)."]}